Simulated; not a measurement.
{"series": "Loss of Br from PbBrₙ as a radical, in the gas", "what_changes": "the number of ligands, n", "about": "These values are gathered from the members' own records, and the series may have further members that aren't given here. A pair of members is compared in the methods that have both. The methods disagree on it if two put it in opposite orders, each by more than any stated margin, and it's otherwise too close to tell if one is within that margin. Signs are counted likewise. A percentage is null where the mean size is within the margin. Agreement between methods doesn't show that they're right.", "quantities": [{"quantity": "the reaction's enthalpy at 298 K, in kJ/mol", "methods_and_checks": ["Single points, in Gaussian bases, on PBE0-D3(BJ) structures, with shared vibrational and spin–orbit terms. CCSD(T) is in a triple-zeta basis, with MP2's correction to quadruple zeta. A member may never have been made. The check that follows covers only the members that are marked as within it. On 36 measured main-group bond enthalpies (nearly all to H, halogens or alkyls, and none of them to Ga or In), ωB97M-V is off by a mean of 10 kJ/mol (3.1%), and passes the marks that were set beforehand."], "members": [{"member": "PbBr3", "note": "It's within the check.", "ωB97M-V": 71.5, "PBE0-D3(BJ)": 92.6, "r²SCAN-D4": 102.1, "ωB97M(2)": 73.6, "CCSD(T)": 69.6}, {"member": "PbBr2", "note": "It's within the check. PbBr has a degenerate ground state, whose spin–orbit lowering (about 41 kJ/mol to first order) is treated only roughly, and may be missed in part or wholly. Every method shares that error.", "ωB97M-V": 263.6, "PBE0-D3(BJ)": 278.9, "r²SCAN-D4": 284.0, "ωB97M(2)": 275.1, "CCSD(T)": 273.2}, {"member": "PbBr", "note": "It's within the check. PbBr has a degenerate ground state, whose spin–orbit lowering (about 41 kJ/mol to first order) is treated only roughly, and may be missed in part or wholly. Every method shares that error. Pb has a degenerate ground state, whose spin–orbit lowering (about 110 kJ/mol to first order) is treated only roughly, and may be missed in part or wholly. Every method shares that error.", "ωB97M-V": 253.4, "PBE0-D3(BJ)": 266.1, "r²SCAN-D4": 271.2, "ωB97M(2)": 260.3, "CCSD(T)": 256.6}], "agreement": {"margin": 4.0, "all methods": {"on_each_member's_sign": {"agree": 3, "disagree": 0}, "on_each_pair's_order": {"agree": 3, "disagree": 0}}, "PBE0-D3(BJ) against ωB97M-V": {"on_each_member's_sign": {"agree": 3, "disagree": 0}, "on_each_pair's_order": {"agree": 3, "disagree": 0}, "mean_difference": 16.4, "mean_absolute_difference_as_percent_of_the_mean_size": 8.3, "mean_absolute_difference_in_changes_between_members_as_percent_of_their_mean_size": 4.4}, "r²SCAN-D4 against ωB97M-V": {"on_each_member's_sign": {"agree": 3, "disagree": 0}, "on_each_pair's_order": {"agree": 3, "disagree": 0}, "mean_difference": 22.9, "mean_absolute_difference_as_percent_of_the_mean_size": 11.7, "mean_absolute_difference_in_changes_between_members_as_percent_of_their_mean_size": 6.7}, "ωB97M(2) against ωB97M-V": {"on_each_member's_sign": {"agree": 3, "disagree": 0}, "on_each_pair's_order": {"agree": 3, "disagree": 0}, "mean_difference": 6.83, "mean_absolute_difference_as_percent_of_the_mean_size": 3.5, "mean_absolute_difference_in_changes_between_members_as_percent_of_their_mean_size": 4.9}, "CCSD(T) against ωB97M-V": {"on_each_member's_sign": {"agree": 3, "disagree": 0}, "on_each_pair's_order": {"agree": 3, "disagree": 0}, "mean_difference": 3.63, "mean_absolute_difference_as_percent_of_the_mean_size": 2.5, "mean_absolute_difference_in_changes_between_members_as_percent_of_their_mean_size": 6.0}}}, {"quantity": "the length of the bond that breaks, in Å", "methods_and_checks": ["Relaxed in PBE0-D3(BJ), in the DFT code. On 33 measured gas-phase bond lengths, PBE0-D3(BJ) is off by a mean of 0.009 Å (0.5%), and passes the marks that were set beforehand."], "members": [{"member": "PbBr3", "PBE0-D3(BJ)": 2.597}, {"member": "PbBr2", "PBE0-D3(BJ)": 2.598}, {"member": "PbBr", "PBE0-D3(BJ)": 2.6}]}]}